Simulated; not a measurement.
{"formula": "CuRhO2", "space_group": "R-3m", "property": "shifts of the vibrations at Γ with pressure", "method": {"name": "harmonic modes at Γ, from force constants by perturbation theory in r²SCAN, in cells with 2% less and more volume, with the shape and atoms relaxed", "program": "The DFT code, with our own scripts for the modes and their slopes", "known_error": "In our tests on 14 insulators without moments, half of 62 measured slopes, all under 10 cm⁻¹ per GPa, were met within 0.4, and nine in ten within 1.1."}, "notes": ["A Grüneisen parameter is −d ln ν/d ln V, and a slope is that times the frequency over the bulk modulus, both at zero pressure and 0 K.", "In our tests, two codes' Grüneisen parameters differed by up to 0.15 for lines above 170 cm⁻¹, and mostly by up to 0.4 for those from 90 to 150, and none under 90 was compared. For a line near 90 cm⁻¹ that pressure softens fast, they were −5.9 and −4.4.", "Polar modes are taken at their transverse frequencies.", "The remaining notes are on the crystal's structure and ground state.", "r²SCAN puts Cu's and Ag's filled d levels too high, so such a compound's gap is typically 0.8 to 1.5 eV too narrow, and can close."], "values": {"highest_mode_slope_cm-1_per_GPa": 4.6, "highest_mode_gruneisen_parameter": 1.16, "least_gruneisen_parameter_of_modes_from_50_cm-1": -0.2, "modes": [{"frequency_cm-1": 138, "symmetry": "Eu", "allowed_in": "infrared", "gruneisen_parameter": -0.2, "slope_cm-1_per_GPa": -0.2, "kinetic_energy_and_motion": "Cu 67%, Rh 29%"}, {"frequency_cm-1": 324, "symmetry": "A2u", "allowed_in": "infrared", "gruneisen_parameter": 1.14, "slope_cm-1_per_GPa": 2.1, "kinetic_energy_and_motion": "Cu 56%, Rh 43%"}, {"frequency_cm-1": 487, "symmetry": "Eg", "allowed_in": "Raman", "gruneisen_parameter": 1.19, "slope_cm-1_per_GPa": 3.3, "kinetic_energy_and_motion": "O 100%; turns CuO₂ groups"}, {"frequency_cm-1": 569, "symmetry": "Eu", "allowed_in": "infrared", "gruneisen_parameter": 1.24, "slope_cm-1_per_GPa": 4.1, "kinetic_energy_and_motion": "O 80%, Rh 19%; bends CuO₂ groups"}, {"frequency_cm-1": 657, "symmetry": "A1g", "allowed_in": "Raman", "gruneisen_parameter": 1.28, "slope_cm-1_per_GPa": 4.9, "kinetic_energy_and_motion": "O 100%; stretches Cu–O symmetrically"}, {"frequency_cm-1": 695, "symmetry": "A2u", "allowed_in": "infrared", "gruneisen_parameter": 1.16, "slope_cm-1_per_GPa": 4.6, "kinetic_energy_and_motion": "O 83%; stretches Cu–O antisymmetrically"}], "bulk_modulus_GPa": 173, "percent_change_of_axes_for_1_percent_of_volume": {"a": 0.47, "c": 0.06}}, "structure": {"cell": {"a": 3.085, "c": 17.024}, "sites": [["Cu", "3a", 0, 0, 0], ["Rh", "3b", 0, 0, 0.5], ["O", "6c", 0, 0, 0.1072]], "relaxed_in": "r²SCAN", "starting_structure": "a measured one from the Crystallography Open Database"}, "ground_state": {"method": "r²SCAN", "program": "dft", "energy_above_hull_meV_per_atom": 0, "magnetic_order": "none"}, "notes_on_the_results": {"notes": ["A separate calculation of its harmonic spectrum, by frozen waves, found no imaginary mode at its own wavevectors."]}, "run_times": {"this_property": ["r²SCAN relaxation in a fixed cell, 5 runs (4 atoms, 864 k-points): from 7 s (1 step) to 10 s (3 steps) on 4 vCPUs (AMD EPYC), summing to 42 s.", "r²SCAN DFPT Γ-point phonons with their ground state, 3 runs (4 atoms, 500 k-points): 19 to 21 s each on 4 vCPUs (AMD EPYC), summing to 60 s.", "Together these used 6.8 vCPU-minutes."]}}